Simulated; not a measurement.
{"formula": "Zr5Sn", "space_group": "Cmmm", "property": "Bader charges", "method": {"name": "r²SCAN, with Bader's analysis of the density", "program": "our DFT code", "known_error": "In our tests on over 100 crystals, our DFT code's and VASP's mean charges of an element differed by 0.01 e in the median, and by about 0.3 e at most, in perchlorates, where our DFT code's match a calculation with all the electrons."}, "notes": ["Sites are numbered by element in the order of the structure's list, and are given only where an element's atoms differ by 0.05 e or more.", "A Bader charge is not an oxidation state: in a salt it's usually smaller, and in an alloy it also counts how the atoms share the space.", "Our own script averages the atoms' charges, and gives any maximum of the density on a bond between two like atoms of a non-metal or metalloid to those atoms.", "Electrons between the atoms, as in an electride, count as an atom's unless the density has a maximum there.", "The values leave out spin–orbit coupling."], "caution": "The crystal's structure or ground state is in some doubt; see the notes after the results.", "structure": {"cell": {"a": 4.399, "b": 14.253, "c": 4.352}, "sites": [["Zr", "2a", 0, 0, 0], ["Zr", "4i", 0, 0.3334, 0], ["Zr", "4j", 0, 0.1683, 0.5], ["Sn", "2c", 0.5, 0, 0.5]], "relaxed_in": "r²SCAN", "starting_structure": "a calculated one from the Alexandria database"}, "values": {"mean_charges_e": {"Zr": 0.33, "Sn": -1.64}, "charges_of_unlike_sites_e": {"Zr1": 0.52, "Zr2": 0.32, "Zr3": 0.24}, "mean_basin_volumes_Å3": {"Zr": 21.1, "Sn": 30.9}}, "ground_state": {"method": "r²SCAN", "program": "our DFT code", "energy_above_hull_meV_per_atom": 33, "magnetic_order": "none"}, "notes_on_the_results": {"notes": ["The remaining notes are on the crystal's structure and ground state.", "Learned potentials relaxed some other structures of this formula and put them higher, and DFT didn't calculate them, so one may still be lower."]}, "run_times": {"this_property": ["Our DFT code, r²SCAN single point with Bader charges (6 atoms, 672 k-points): 27 s on 4 vCPUs (AMD EPYC)."]}}